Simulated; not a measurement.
{"formula": "ErPtF7", "space_group": "P2_1/c", "property": "effective masses", "method": {"name": "r²SCAN without spin–orbit coupling or phonons, as the bare bands' conductivity masses, averaged over each edge's carriers at 300 K", "program": "Our DFT code and BoltzTraP2 26.3.1"}, "notes": ["A carrier's mass is the harmonic mean over directions.", "The distance to the next band is the least at one k-point, among the states within 0.1 eV of the edge.", "Spin–orbit coupling on its heavy atoms can change the masses markedly.", "Real 4f levels, which are left out, can lie within the gap, and then take the place of a band edge.", "Coordinates of k are in the reciprocal axes of the conventional cell.", "The remaining notes are on the crystal's structure and ground state.", "Er is calculated as trivalent, with its 4f electrons held in the core, so their moment and levels are left out. Its PAW file is pslibrary's, regenerated with an added f projector that was set by agreement with VASP.", "The gap in r²SCAN is usually too narrow, but the 4f levels that are left out, above all Pr's and Tb's, can really lie inside a wide gap, and make the real one narrower still.", "With spin–orbit coupling a gap in r²SCAN is usually too narrow, so it needn't be nearer the real one than the gap without.", "The ground state's values with spin–orbit coupling are our DFT code's without it, plus the changes that VASP finds in r²SCAN, since our DFT code can't add it with our PAW files that hold 4f electrons in the core."], "caution": "Some of these results are doubtful; see the notes after them.", "values": {"electron_mass_mₑ": 4.7, "electron_masses_by_direction_mₑ": {"at 13° from the normal to the ab plane": 2.5, "at 13° from a": 7.7, "along b": 9.1}, "electron_density_of_states_mass_mₑ": 8.7, "effective_density_of_conduction_states_at_300_K_per_cm3": 6.4e+20, "conduction_bottom_at": "Γ", "distance_to_the_next_conduction_band_eV": 0.0, "hole_mass_mₑ": 7.5, "hole_masses_by_direction_mₑ": {"at 13° from the normal to the bc plane": 4.8, "along b": 9.2, "at 13° from c": 12}, "hole_density_of_states_mass_mₑ": 13, "effective_density_of_valence_states_at_300_K_per_cm3": 1.2e+21, "valence_top_at": "near k = (0.5, 0.4, 0)", "distance_to_the_next_valence_band_eV": 0.0}, "structure": {"cell": {"a": 8.696, "b": 5.405, "c": 11.763, "beta": 117.58}, "sites": [["Er", "4e", 0.186, 0.2389, 0.2641], ["Pt", "4e", 0.2714, 0.7417, 0.0424], ["F", "4e", 0.0208, 0.7464, 0.9488], ["F", "4e", 0.0333, 0.5923, 0.7318], ["F", "4e", 0.2547, 0.5528, 0.1764], ["F", "4e", 0.2742, 0.0642, 0.4567], ["F", "4e", 0.2765, 0.0387, 0.1361], ["F", "4e", 0.2944, 0.563, 0.4131], ["F", "4e", 0.4779, 0.2246, 0.3598]], "relaxed_in": "r²SCAN", "starting_structure": "a calculated one from the Materials Project"}, "ground_state": {"method": "r²SCAN", "program": "our DFT code", "energy_above_hull_meV_per_atom": 0, "magnetic_order_without_4f_moments": "none"}, "notes_on_the_results": {"notes": ["The valence band comes within 0.02 eV of its top at Γ too.", "The remaining notes are on the crystal's structure and ground state.", "The ground state's band edges weren't searched for again with spin–orbit coupling, so its gap with that may be too wide."], "on_the_method": {"known_error": "We have no test on bands as narrow as its electrons' and holes', whose masses depend strongly on the functional, and whose real carriers often hop as small polarons."}}, "run_times": {"this_property": ["Our DFT code, r²SCAN single point with band energies, 5 runs (36 atoms, 24 k-points): from 25 s (bands at 39 k-points) to 75 s (bands at 320 k-points) on 16 vCPUs (AMD EPYC), summing to 4.5 min.", "Our DFT code, r²SCAN single point with band energies (36 atoms, 24 k-points, bands at 1 k-point): 20 s on 4 vCPUs (AMD EPYC).", "BoltzTraP2, band interpolation and Boltzmann transport (36 atoms, 20 bands, 499 irreducible k-points): 7 s on 4 vCPUs (AMD EPYC).", "Together these used 74 vCPU-minutes."]}}